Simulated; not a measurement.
{"material": "amorphous Lu₀.₈Si₀.₂O₀.₉₇N₀.₄₂ on GaN", "family": "amorphous insulators on GaN and silicon carbide", "design": {"channel": "GaN", "host": "Lu", "guest": "Si", "share": 0.2, "nitrogen": 0.3}, "what": "one cell of amorphous Lu₀.₈Si₀.₂O₀.₉₇N₀.₄₂", "formula": "Lu35N19O42Si9", "method": "Quenched from the melt with the learned potential PET-MAD, which also gave the vibrations, and relaxed with its cell in r²SCAN (our DFT code). The gap with vibrations is from one snapshot, so its difference from the gap at rest is noisy. A gap is at Γ. It passes over one filled level for every 20 anions, and up to as many empty ones that are spread over fewer than ten atoms. The optical permittivity is from r²SCAN in VASP.", "check_against_measurements": {"summary": "Barriers for holes were compared with 18 photoemission values from three groups, mostly of simple oxides on GaN. A change of insulator within one group's values was 0.63 eV off, against 1.03 eV for predicting no change, but among the metal oxides alone it was hardly better than predicting no change. Barriers for electrons failed the same check (1.6 eV off, no better than no change), and oxynitrides, the interface's own dipole and the other properties are unchecked.", "properties": {"barrier for holes": {"bar": "missed, with an error in a change of 0.63 eV, where 0.5 was allowed and predicting no change gives 1.03", "least_change_taken_as_resolved": "0.65 eV"}}, "failed": {"barrier for electrons": "an error in a change of 1.63 eV, against a bar of 0.50 and 1.60 for predicting no change"}}, "known_limit": "Against 12 measured cases on GaN and SiC, ten of this method's conduction edges were within about 0.8 eV, as often high as low. MgO's was about 3 eV too low, and that of an oxide of Al and Ti 1.5 eV too high. So a change in the barrier for electrons between insulators was no better than predicting none.", "caveats": ["By our own rule, a cell is partly crystallised if its cations' strongest Bragg peak is over half a perfect crystal's. Glassy ones have 0.15 to 0.4 of it, and some lie between.", "The hybrid's gaps of these glasses can miss those of real films by about 2 eV either way. Silica's is 9.9 eV against a measured 8.9 (Afanas'ev and Stesmans, 2000), and MgO's barriers on GaN are 2.3 eV for holes and 0.1 for electrons, against a measured 1.2 and 2.8 (Supardan and colleagues, 2019)."], "quench_ps": 14.7, "partly_crystallised": false, "density_g_cm3": 8.305, "optical_permittivity_zz": 4.092, "gap_ev": {"r2scan": 2.891, "hse06": 3.758, "dielectric_dependent_pbe0": 4.439, "dielectric_dependent_pbe0_with_vibrations": 3.921}, "cations": {"Lu": {"anions_around": 6.057, "median_bond_angstrom": 2.273}, "Si": {"anions_around": 4.0, "median_bond_angstrom": 1.685}}, "largest_force_left_ev_angstrom": 0.049, "structure_from_learned_potential": {"lattice_angstrom": [[11.376, 0.0, 0.0], [0.0, 11.376, 0.0], [0.0, 0.0, 11.376]], "sites_fractional": [["O", 0.4872, 0.004, 0.2418], ["Lu", 0.771, 0.3616, 0.7726], ["Lu", 0.1432, 0.6072, 0.836], ["Si", 0.0995, 0.7164, 0.5684], ["Lu", 0.8365, 0.6663, 0.7809], ["O", 0.6629, 0.6168, 0.4561], ["N", 0.6563, 0.7619, 0.2405], ["Lu", 0.8099, 0.3369, 0.0533], ["Si", 0.0174, 0.3924, 0.8888], ["O", 0.0274, 0.2666, 0.3357], ["Lu", 0.5126, 0.9798, 0.4401], ["N", 0.1661, 0.3749, 0.8945], ["O", 0.1508, 0.5918, 0.5141], ["Lu", 0.8218, 0.8613, 0.2153], ["O", 0.9847, 0.4121, 0.0318], ["O", 0.2116, 0.2452, 0.1171], ["O", 0.9285, 0.2796, 0.8601], ["O", 0.3971, 0.7779, 0.2313], ["O", 0.1912, 0.8726, 0.8976], ["Lu", 0.2455, 0.0664, 0.6251], ["N", 0.5244, 0.1919, 0.4076], ["O", 0.6641, 0.8679, 0.52], ["Lu", 0.2439, 0.1781, 0.9281], ["O", 0.5667, 0.0694, 0.8511], ["O", 0.5084, 0.5425, 0.215], ["N", 0.9404, 0.8782, 0.0598], ["O", 0.7738, 0.5183, 0.6682], ["Lu", 0.1701, 0.4289, 0.098], ["O", 0.6999, 0.0407, 0.3713], ["N", 0.325, 0.0517, 0.441], ["O", 0.8397, 0.2041, 0.184], ["Lu", 0.5158, 0.6761, 0.3577], ["Lu", 0.1255, 0.9118, 0.0683], ["Lu", 0.4927, 0.202, 0.7268], ["N", 0.206, 0.5297, 0.2585], ["O", 0.0056, 0.7551, 0.8363], ["O", 0.1391, 0.6155, 0.0198], ["O", 0.8982, 0.2968, 0.5212], ["Lu", 0.0726, 0.6558, 0.3154], ["O", 0.0715, 0.9565, 0.7108], ["Lu", 0.7869, 0.9167, 0.9538], ["Si", 0.0296, 0.2516, 0.4785], ["O", 0.6372, 0.305, 0.6563], ["N", 0.5201, 0.2548, 0.1543], ["N", 0.6953, 0.8068, 0.8167], ["O", 0.2935, 0.5117, 0.7621], ["Lu", 0.6895, 0.194, 0.5097], ["Lu", 0.2618, 0.456, 0.4217], ["O", 0.3761, 0.0605, 0.0117], ["Si", 0.4435, 0.0105, 0.893], ["Lu", 0.5258, 0.3711, 0.3049], ["Lu", 0.9628, 0.4976, 0.5841], ["N", 0.952, 0.7032, 0.5875], ["O", 0.3301, 0.2907, 0.3517], ["Lu", 0.3619, 0.1453, 0.204], ["Lu", 0.3122, 0.6382, 0.1405], ["O", 0.6853, 0.3682, 0.4185], ["Lu", 0.6857, 0.6104, 0.1218], ["O", 0.167, 0.777, 0.2016], ["O", 0.4729, 0.8726, 0.9171], ["Lu", 0.5341, 0.8572, 0.1294], ["Lu", 0.9893, 0.9515, 0.5297], ["O", 0.1136, 0.3581, 0.5356], ["N", 0.3452, 0.2346, 0.5949], ["N", 0.3877, 0.3061, 0.8552], ["Lu", 0.646, 0.1203, 0.2083], ["Lu", 0.6885, 0.9694, 0.7032], ["O", 0.1292, 0.8126, 0.4588], ["N", 0.6792, 0.3774, 0.927], ["Lu", 0.2234, 0.3382, 0.6894], ["O", 0.076, 0.0956, 0.99], ["O", 0.4888, 0.6964, 0.7586], ["Lu", 0.3729, 0.6773, 0.6173], ["Lu", 0.0534, 0.1581, 0.1783], ["Si", 0.5606, 0.7587, 0.865], ["Lu", 0.6112, 0.4802, 0.5584], ["Lu", 0.9902, 0.1018, 0.8237], ["Lu", 0.8497, 0.3749, 0.3288], ["N", 0.8227, 0.0357, 0.5747], ["N", 0.4282, 0.5291, 0.4931], ["N", 0.9017, 0.6821, 0.2273], ["Si", 0.3828, 0.1939, 0.4543], ["Lu", 0.5099, 0.3685, 0.0064], ["O", 0.1522, 0.1798, 0.7533], ["N", 0.877, 0.8817, 0.3942], ["Lu", 0.9634, 0.6859, 0.0513], ["N", 0.3477, 0.4899, 0.0137], ["N", 0.1876, 0.7475, 0.6885], ["O", 0.8193, 0.0409, 0.829], ["O", 0.0762, 0.1224, 0.5182], ["Lu", 0.8221, 0.6905, 0.4187], ["Si", 0.114, 0.8397, 0.7848], ["O", 0.6891, 0.9727, 0.0991], ["O", 0.7519, 0.4441, 0.1878], ["O", 0.5652, 0.6985, 0.9973], ["Si", 0.7665, 0.9511, 0.4636], ["O", 0.4084, 0.8052, 0.4738], ["O", 0.928, 0.5251, 0.4044], ["Lu", 0.2699, 0.883, 0.3365], ["Si", 0.3116, 0.4305, 0.886], ["O", 0.3535, 0.0488, 0.7856], ["O", 0.8118, 0.6339, 0.9673], ["O", 0.1806, 0.0243, 0.2174], ["O", 0.566, 0.0708, 0.6054], ["N", 0.9903, 0.4969, 0.7865]]}, "structure_after_r2scan": {"lattice_angstrom": [[11.069, -0.056, 0.572], [-0.056, 11.552, 0.157], [0.572, 0.157, 11.47]], "sites_fractional": [["O", 0.4565, 0.9844, 0.2237], ["Lu", 0.7757, 0.3884, 0.7718], ["Lu", 0.133, 0.6048, 0.8267], ["Si", 0.1061, 0.7264, 0.5797], ["Lu", 0.8455, 0.6713, 0.7896], ["O", 0.6537, 0.6168, 0.4528], ["N", 0.6446, 0.706, 0.2127], ["Lu", 0.7833, 0.3177, 0.0621], ["Si", 0.0034, 0.3967, 0.8936], ["O", 0.0235, 0.2384, 0.3502], ["Lu", 0.5229, 0.9633, 0.4638], ["N", 0.1569, 0.3911, 0.8945], ["O", 0.1411, 0.5959, 0.5333], ["Lu", 0.8079, 0.8251, 0.229], ["O", 0.9591, 0.414, 0.0358], ["O", 0.1941, 0.2469, 0.116], ["O", 0.9128, 0.2841, 0.8695], ["O", 0.3885, 0.7534, 0.2362], ["O", 0.201, 0.8745, 0.898], ["Lu", 0.2466, 0.082, 0.629], ["N", 0.5611, 0.1675, 0.384], ["O", 0.6793, 0.8623, 0.5481], ["Lu", 0.235, 0.1975, 0.9188], ["O", 0.5698, 0.0801, 0.8461], ["O", 0.446, 0.5024, 0.2707], ["N", 0.9476, 0.8779, 0.0829], ["O", 0.7627, 0.5468, 0.6655], ["Lu", 0.1468, 0.4273, 0.1023], ["O", 0.697, 0.9654, 0.3449], ["N", 0.3397, 0.0427, 0.4491], ["O", 0.8312, 0.1726, 0.1684], ["Lu", 0.5007, 0.6582, 0.3509], ["Lu", 0.1341, 0.9239, 0.0697], ["Lu", 0.4982, 0.1994, 0.714], ["N", 0.1786, 0.5309, 0.2561], ["O", 0.0078, 0.7662, 0.8519], ["O", 0.1522, 0.61, 0.0049], ["O", 0.9116, 0.302, 0.5592], ["Lu", 0.0546, 0.6713, 0.327], ["O", 0.0876, 0.9634, 0.7169], ["Lu", 0.8134, 0.8917, 0.955], ["Si", 0.0364, 0.2483, 0.4886], ["O", 0.6542, 0.3079, 0.6584], ["N", 0.5518, 0.2369, 0.127], ["N", 0.6968, 0.81, 0.8149], ["O", 0.3069, 0.5355, 0.7747], ["Lu", 0.7168, 0.2075, 0.5009], ["Lu", 0.2843, 0.4486, 0.384], ["O", 0.3635, 0.0797, 0.0034], ["Si", 0.4391, 0.0196, 0.891], ["Lu", 0.5541, 0.3462, 0.2832], ["Lu", 0.981, 0.4837, 0.5793], ["N", 0.9572, 0.7419, 0.6251], ["O", 0.3552, 0.2706, 0.3385], ["Lu", 0.3516, 0.1424, 0.1869], ["Lu", 0.298, 0.6335, 0.1313], ["O", 0.681, 0.3819, 0.4196], ["Lu", 0.6688, 0.5869, 0.06], ["O", 0.1646, 0.7773, 0.1854], ["O", 0.469, 0.8847, 0.9233], ["Lu", 0.5311, 0.8346, 0.1217], ["Lu", 0.9997, 0.9474, 0.5365], ["O", 0.1344, 0.3557, 0.5186], ["N", 0.3766, 0.2331, 0.5764], ["N", 0.3896, 0.3228, 0.8274], ["Lu", 0.647, 0.0895, 0.205], ["Lu", 0.7027, 0.9779, 0.7088], ["O", 0.142, 0.8158, 0.4627], ["N", 0.679, 0.4235, 0.9337], ["Lu", 0.2767, 0.3709, 0.6559], ["O", 0.0723, 0.0993, 0.9829], ["O", 0.4833, 0.7244, 0.7526], ["Lu", 0.3752, 0.6775, 0.6256], ["Lu", 0.0314, 0.15, 0.1898], ["Si", 0.551, 0.771, 0.8588], ["Lu", 0.597, 0.4712, 0.5627], ["Lu", 0.9968, 0.1182, 0.8215], ["Lu", 0.777, 0.5421, 0.314], ["N", 0.8298, 0.0448, 0.5351], ["N", 0.4032, 0.5066, 0.5337], ["N", 0.9071, 0.6569, 0.2235], ["Si", 0.4098, 0.1783, 0.4396], ["Lu", 0.5048, 0.3454, 0.9822], ["O", 0.1614, 0.2068, 0.7477], ["N", 0.8895, 0.8466, 0.4046], ["Lu", 0.9841, 0.6945, 0.0556], ["N", 0.3496, 0.4661, 0.0204], ["N", 0.1955, 0.7528, 0.6913], ["O", 0.838, 0.0225, 0.8211], ["O", 0.0806, 0.1242, 0.5407], ["Lu", 0.797, 0.7061, 0.5296], ["Si", 0.1254, 0.8468, 0.7909], ["O", 0.6918, 0.9386, 0.0968], ["O", 0.7112, 0.441, 0.1801], ["O", 0.5336, 0.6936, 0.984], ["Si", 0.7796, 0.9382, 0.4541], ["O", 0.4245, 0.7951, 0.4708], ["O", 0.9085, 0.5668, 0.4426], ["Lu", 0.2872, 0.8923, 0.3273], ["Si", 0.3099, 0.4392, 0.8857], ["O", 0.3554, 0.0562, 0.7851], ["O", 0.8162, 0.6803, 0.9777], ["O", 0.1812, 0.0258, 0.223], ["O", 0.584, 0.0728, 0.6014], ["N", 0.9674, 0.4989, 0.7906]]}, "run_times": ["r²SCAN and HSE06 on the channel's crystal in our DFT code (4 atoms): 11 s on 16 vCPUs (Intel Xeon).", "melt, quench and vibrations of the glass with PET-MAD, 6 runs (105 atoms): 986 to 1,504 s each on 4 vCPUs (Intel Xeon).", "r²SCAN relaxation of the glass in our DFT code, 6 runs (105 atoms): 162 to 919 s each on 16 vCPUs (AMD EPYC, Intel Xeon).", "levels of the glass in our DFT code, once with HSE06 and twice with dielectric-dependent PBE0, 6 runs (105 atoms): 546 to 1,003 s each on 16 vCPUs (AMD EPYC, Intel Xeon).", "melt and quench of the insulator on the channel with PET-MAD, 10 runs (288 atoms): 744 to 1,482 s each on 16 vCPUs (AMD EPYC, Intel Xeon).", "r²SCAN relaxation of the stack in our DFT code, 10 runs (378 atoms): 532 to 1,334 s each on 16 vCPUs (AMD EPYC, Intel Xeon)."]}